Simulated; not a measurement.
{"formula": "Ca3Zn3Al", "space_group": "C2/m", "property": "optical response and colour of a metal", "method": {"name": "r²SCAN", "program": "dft", "known_error": "In our tests on 21 metals, its reflectance near 633 nm missed the measured one by 4 percentage points in the median, but by 19 to 28 in copper, TiN and AuAl₂, and in an earlier test by 38 in VN."}, "notes": ["The spectrum is that of independent particles, without local fields or spin–orbit coupling. The free electrons' damping isn't calculated, but taken as 0.1 eV. The transitions between bands are smeared by 0.1 eV, and their lifetimes, which would smooth peaks and dips, are left out.", "A reflectance is a flat surface's at normal incidence, and the colour is that of its mirror reflection in daylight. They and ε are means over polarisations. The film is free-standing and has that mean ε, and the sunlight is AM1.5G. The sphere is far smaller than the wavelength, and a value for a range is a mean over photon energy.", "The lowest plasmon is taken as the first energy at which ε₁ rises through zero with an ε₂ under 2, or under 5 if that zero is sharp. The strongest peak of energy loss can lie far higher. Over 8 eV ε₁ often grazes zero, so the plasmon can be many eV wide, and another zero could have counted. Its energy hasn't been tested against measurement."], "caution": "The crystal's structure or ground state is in some doubt; see the notes after the results.", "values": {"unscreened_plasma_energy_of_free_electrons_eV": 3.57, "least_unscreened_plasma_energy_over_polarisations_eV": 2.76, "polarisation_of_plasmon_and_onset": "in the direction in which the crystal conducts best", "lowest_plasmon_eV": 11.12, "interband_onset_eV": null, "reflectance_percent": {"450 nm": 58, "550 nm": 64, "633 nm": 68, "650 nm": 68}, "permittivity_at_633_nm": {"ε1": -10, "ε2": 12}, "interband_ε2": {"0.5 eV": 90, "0.75 eV": 58, "1 eV": 33, "1.25 eV": 25, "1.5 eV": 20, "2 eV": 11, "3 eV": 5.8, "5 eV": 4.2}, "plasmonic_quality_−ε1/ε2_at_633_nm": 0.91, "colour_CIELAB": {"L*": 84, "a*": 1, "b*": 5, "C*": 5}, "sunlight_absorbed_by_an_opaque_piece_percent": 31, "daylight_through_a_10_nm_film_percent": 37, "width_of_hyperbolic_range_eV": 0.0, "absorption_of_a_small_sphere_in_water_um2_per_um3": {"400 to 700 nm": 30, "700 to 1350 nm": 4.7}, "mean_interband_ε2_from_800_to_2500_nm": 42}, "structure": {"cell": {"a": 11.238, "b": 4.35, "c": 14.782, "beta": 110.15}, "sites": [["Ca", "4i", 0.0241, 0, 0.3828], ["Ca", "4i", 0.1053, 0, 0.9204], ["Ca", "4i", 0.2505, 0, 0.2329], ["Zn", "4i", 0.3749, 0, 0.4603], ["Zn", "4i", 0.4029, 0, 0.9213], ["Zn", "4i", 0.446, 0, 0.7607], ["Al", "4i", 0.2546, 0, 0.5887]], "relaxed_in": "r²SCAN", "starting_structure": "a calculated one from the Alexandria database"}, "ground_state": {"method": "r²SCAN", "program": "dft", "energy_above_hull_meV_per_atom": 18, "magnetic_order": "none"}, "notes_on_the_results": {"notes": ["The free electrons' plasma energy is 3.57 eV (4.7 along b, 3.0 nearly perpendicular to the ab plane and 2.8 at 5° from a). The plasmon is given for light polarised in the direction in which the crystal conducts best. With the transitions between bands, the lowest plasmon lies at 11.12 eV, where that polarisation's ε₁ rises through zero and ε₂, with the free electrons' part, is 0.36.", "For light polarised in the direction in which the crystal conducts best, the ε₂ of the transitions between bands is already over 1 at 0.3 eV, the lowest energy that is looked at, so no onset is given. A clear window, in which it stays under 1 just above the plasmon, is looked for only where the plasmon lies under 5 eV.", "At 633 nm, by axis, ε is −12 + 11i at 46° from a, −12 + 11i at 26° from c and −7.8 + 12i along b. Depending on the polarisation, the reflectance runs from 62 to 72%, a contrast of 10 points.", "The absorption of a small sphere of it in water has no strong, clear peak between 0.5 and 5 eV, but rises to 99 μm² per μm³ by 5 eV. The sphere's plasmon needs ε₁ near −3.5 and a small ε₂.", "From 0.50 eV to 0.64 eV, ε₁ is negative for one polarisation and positive for another. But to count as hyperbolic it has to be larger in size than ε₂ in both, and no such range is 0.05 eV wide. Within that stretch it comes nearest at 0.56 eV, where ε is −81 + 58i along b and 2.8 + 74i at 9° from a.", "The remaining notes are on the crystal's structure and ground state.", "Another structure of this formula, one built by analogy with a form of Ca₃Ni₃Al, in space group Cmcm, lies 15 meV per atom below the crystal."]}, "run_times": {"this_property": ["r²SCAN single point with independent-particle optics (14 atoms, 200 k-points, 100-point k-mesh for the optics, 197 bands, k·p interpolation between the k-points): 56 s on 16 vCPUs (AMD EPYC)."]}}